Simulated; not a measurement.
{"formula": "SrY2PdO5", "space_group": "P4/mbm", "property": "lattice thermal conductivity", "of": {"temperature_K": 300}, "method": {"name": "harmonic phonons by finite displacements in r²SCAN", "program": "Our DFT code for the forces and phonopy 4.13 for the interpolation, with our own scripts for the force constants and sums", "known_error": "In our tests of r²SCAN, 11 of 136 crystals with a measured structure had an imaginary mode, and in 7 crystals whose lowest mode was at 20i to 73i cm⁻¹, VASP's lay within 9 cm⁻¹ of it."}, "notes": ["The remaining notes are on the crystal's structure and ground state.", "In our tests on compounds of Rh, Ir, Pd, Pt or Au with oxygen or a halogen, the gap in r²SCAN was typically 30 to 50% narrower than HSE06's, which may itself be too wide."], "caution": "Some of these results are doubtful; see the notes after them.", "structure": {"cell": {"a": 6.458, "c": 5.795}, "sites": [["Sr", "2a", 0, 0, 0], ["Y", "4h", 0.173, 0.673, 0.5], ["Pd", "2d", 0, 0.5, 0], ["O", "2b", 0, 0, 0.5], ["O", "8k", 0.3556, 0.8556, 0.2542]], "relaxed_in": "r²SCAN", "starting_structure": "a calculated one from the Alexandria database"}, "values": {"conductivity_W_per_m_K": null}, "ground_state": {"method": "r²SCAN", "program": "our DFT code", "energy_above_hull_meV_per_atom": 56, "magnetic_order": "none"}, "notes_on_the_results": {"notes": ["No conductivity was calculated, since the Boltzmann equation needs every phonon to be real.", "There are imaginary modes at 2 of the 6 wavevectors that were calculated. The lowest calculated mode is 96i cm⁻¹ at Z. It has 100% of its kinetic energy on O. O moves furthest. So the crystal would distort at 0 K, unless zero-point motion prevents it. Heat can make such a structure stable, which harmonic phonons can't show."]}, "run_times": {"this_property": ["Our DFT code, r²SCAN single point (18 atoms, 128 k-points): 21 s on 4 vCPUs (AMD EPYC).", "Our DFT code, r²SCAN single point, 42 runs: from 12 s (18 atoms, 128 k-points) to 41 s (36 atoms, 64 k-points) on 16 vCPUs (AMD EPYC), summing to 19 min.", "Our DFT code, r²SCAN DFPT permittivity and Born charges with their ground state (18 atoms, 54 k-points, further k-points of its own for the field's response): 14 s on 16 vCPUs (AMD EPYC).", "phonopy, phonon spectrum and thermal properties from given force constants (18 atoms): 3 s on 4 vCPUs (AMD EPYC).", "phonopy, phonon density of states from given force constants (18 atoms): 1 s on 4 vCPUs (AMD EPYC).", "Together these used 5.2 vCPU-hours."]}}